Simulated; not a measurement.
{"material": "amorphous SiO₂/largely crystalline HfO₂ with an oxide layer of 50% Ba and 50% Sc", "family": "dipole layers between amorphous silica and largely crystalline hafnia", "design": {"dopant": "Sc", "codopant": "Ba", "share": 50}, "added_cations_1e14_per_cm2": {"Ba": 3.63, "Sc": 3.63}, "method": "Learned potentials made this structure. NEP89 quenched the two films, and PET-MAD relaxed them, and then, with every mass set to 25 u, melted the middle of the stack at 5000 K, held it at 3200 K for 4.5 ps, cooled it to 1400 K in 9 ps and then to 100 K, and relaxed it. r²SCAN at 500 eV (PAW, Γ point, dipole correction) then relaxed it for up to 12 steps, towards 0.12 eV/Å. Atoms tagged 0 stayed where the potentials put them, and those tagged 2 moved as one body. The undoped stacks' and crystalline oxides' values were calculated beforehand in the DFT code, with the same PAW files. A threshold shift is the vacuum step of a blank, which is the same stack with a layer of HfO₂, less this stack's.", "check_against_measurements": "This method missed its check: for six elements, differences between mean shifts were 0.32 V off, where 0.25 was allowed and predicting no change gives 0.44. That supports a large change's direction, and not its size. The other quantities are unchecked. No measured shift was compared for Ba. Measured with Sc alone, in other stacks: −0.05 V for a whole film of its oxide, with fixed charge taken out (Adachi et al., ECS Transactions 11(4), 157, 2007).", "limits": "There is no silicon channel, gate metal or fixed charge, and the layer was put at the interface by hand. The potentials have no explicit long-range electrostatics. PET-MAD's energies favour large dipoles more than r²SCAN's do, so it probably exaggerates differences between layers. The slab's free faces can set its gap. The melt's height is fixed by an assumed volume for each oxide, which the added thickness mostly repeats.", "note": "This is one small glass. Its step scatters from glass to glass by 0.6 to 1.2 V, depending on the layer, so only the mean of many is a prediction. A state's shares are as the DFT code divides it among the atoms, and another division would give other shares.", "zero_of_the_shifts": "The blank only adds HfO₂ to HfO₂, which should shift nothing, yet its vacuum step lies 0.26 ± 0.05 V from that of the stack with no layer, for an unknown cause. So the zero of these shifts is unsure by about that much, and those from the blank were mostly more negative than the measured ones.", "threshold_shift_of_all_cells_V": {"mean": -0.88, "standard_error": 0.081, "cells": 128, "mean_from_the_stack_with_no_layer": -0.615}, "r2SCAN": {"vacuum_step_hafnia_less_silica_eV": -0.013, "slab_gap_eV": 3.865, "highest_filled_state_shares": {"Si": 0.0, "O": 0.95, "Hf": 0.04, "Ba": 0.0, "Sc": 0.01}, "lowest_empty_state_shares": {"Si": 0.31, "O": 0.66, "Hf": 0.0, "Ba": 0.02, "Sc": 0.0}, "threshold_shift_V": -1.771, "largest_force_left_eV_per_angstrom": 0.085, "dopants": {"Ba": {"effective_coordination_number": 6.21, "oxygen_bond_angstrom": 2.752, "share_of_its_oxygens_on_Si": 0.67, "share_of_its_oxygens_on_Hf": 0.33}, "Sc": {"effective_coordination_number": 5.27, "oxygen_bond_angstrom": 2.083, "share_of_its_oxygens_on_Si": 0.41, "share_of_its_oxygens_on_Hf": 0.59}}, "Si_O_Si_bridges": 42, "oxygens_on_one_Si": 12, "O_O_bonds": 0}, "structure_from_the_learned_potentials": {"cell_angstrom": [10.5, 10.5, 29.0], "elements": "Si Si Si O O Si O Si O O O O O Si O Si O Si O O O Si O O Si O O O O O Si Si Si O Si Si O Si O O O O Si O Si O O O O O Si Si O O O Si Si O O O Si O O Si O O O O O O O O O O Hf O Hf Hf Hf O O Hf O O O O O O Hf Hf O Hf Hf O O Hf Hf O O Hf Hf Hf O O O Hf O Hf O Hf Hf O O O O O Hf O O Hf O O O O O O O O O O Hf O O O O O Hf O O Hf O O O Hf O O O Ba O O O Sc Sc Ba Sc O Ba Ba O O Sc O", "tags": "011111111000010101011101111100100011001111100111110000000001000010010111211122221121122112212122121221212111221211121122111121211211222121222221111111111111111111", "positions_angstrom": [[6.223, 4.49, 6.369], [5.753, 4.351, 9.342], [8.361, 4.658, 10.813], [7.801, 3.575, 11.889], [0.49, 9.294, 14.121], [10.075, 7.164, 11.885], [1.299, 4.542, 9.135], [1.438, 7.985, 14.16], [3.007, 8.434, 14.031], [4.187, 0.811, 5.719], [7.568, 8.087, 5.82], [6.368, 3.982, 7.897], [7.666, 4.291, 5.621], [4.641, 8.662, 13.665], [9.73, 7.758, 7.302], [8.22, 1.057, 15.22], [4.166, 2.169, 7.913], [10.373, 2.762, 16.53], [9.373, 4.705, 7.556], [9.193, 2.346, 15.452], [9.653, 3.171, 17.987], [5.545, 0.084, 11.301], [4.89, 8.663, 6.174], [6.394, 1.267, 11.978], [9.369, 9.076, 13.964], [6.992, 5.267, 10.063], [0.166, 7.434, 10.429], [4.255, 5.014, 9.195], [3.679, 10.112, 8.012], [10.27, 10.38, 7.029], [6.937, 9.49, 8.808], [9.988, 9.17, 8.043], [6.169, 7.696, 6.629], [6.127, 0.39, 8.194], [2.612, 5.286, 9.734], [6.298, 2.897, 11.868], [9.416, 6.224, 5.272], [9.2, 7.764, 5.767], [9.41, 3.836, 9.877], [9.095, 5.824, 11.722], [5.126, 7.184, 13.267], [2.546, 8.698, 10.899], [1.582, 8.085, 9.836], [8.571, 9.499, 8.72], [10.389, 3.931, 8.568], [8.872, 7.961, 15.024], [6.46, 9.525, 10.386], [0.698, 4.171, 16.308], [2.428, 6.817, 9.147], [8.726, 0.055, 14.031], [9.216, 4.729, 5.926], [3.746, 9.859, 6.392], [6.428, 7.874, 8.253], [5.076, 3.48, 5.764], [2.205, 9.547, 5.852], [0.645, 10.102, 5.696], [0.906, 2.618, 6.026], [0.977, 9.071, 8.663], [0.717, 1.18, 5.224], [5.685, 3.103, 10.359], [3.995, 2.358, 6.293], [5.842, 6.102, 6.331], [2.51, 2.918, 5.901], [4.596, 0.791, 8.675], [4.458, 0.716, 10.269], [0.59, 2.769, 7.646], [10.373, 3.712, 5.35], [4.795, 9.669, 12.377], [10.183, 8.895, 5.001], [0.806, 6.952, 12.975], [7.935, 0.077, 16.512], [2.745, 5.181, 11.306], [9.772, 4.63, 22.177], [8.037, 8.435, 19.905], [7.993, 4.78, 18.387], [4.814, 4.777, 15.835], [1.023, 0.495, 22.47], [6.272, 8.403, 23.567], [2.768, 3.157, 23.569], [6.272, 9.877, 22.178], [6.614, 3.339, 18.084], [9.757, 2.061, 19.858], [6.272, 1.905, 21.984], [0.991, 0.74, 20.383], [2.649, 0.662, 18.566], [4.52, 1.86, 23.942], [1.022, 1.865, 23.942], [4.492, 0.774, 20.363], [6.371, 2.158, 19.832], [9.772, 3.159, 23.569], [2.773, 9.88, 22.184], [9.792, 7.282, 19.847], [6.269, 3.156, 23.569], [1.024, 3.256, 19.886], [1.022, 7.113, 23.943], [9.775, 8.408, 23.571], [4.411, 9.927, 18.805], [2.772, 1.907, 21.984], [4.502, 6.031, 20.397], [4.522, 0.493, 22.469], [4.52, 5.742, 22.462], [7.957, 9.938, 18.574], [6.275, 7.154, 21.98], [4.598, 3.232, 19.761], [8.018, 1.86, 23.94], [0.981, 9.879, 18.804], [6.083, 5.802, 18.31], [2.816, 2.168, 19.884], [8.023, 7.11, 23.936], [1.021, 5.746, 22.466], [6.172, 7.236, 19.788], [1.018, 4.307, 23.996], [8.028, 5.962, 20.157], [4.51, 8.47, 20.17], [0.908, 8.504, 20.203], [4.52, 4.301, 23.99], [1.23, 4.644, 18.409], [1.26, 7.123, 15.522], [9.778, 1.909, 21.986], [2.773, 8.406, 23.569], [6.714, 1.606, 14.892], [4.817, 2.233, 16.776], [2.684, 8.608, 18.394], [7.964, 0.711, 20.291], [8.02, 4.303, 23.992], [8.123, 3.267, 20.041], [9.774, 9.88, 22.182], [6.087, 8.663, 18.16], [2.893, 5.799, 18.261], [6.271, 4.627, 22.177], [2.825, 7.169, 19.903], [9.742, 0.478, 18.566], [4.523, 7.108, 23.936], [2.771, 7.157, 21.982], [9.783, 7.159, 21.983], [2.761, 3.237, 17.975], [8.021, 5.742, 22.465], [1.11, 5.941, 20.276], [2.769, 4.629, 22.181], [8.022, 0.492, 22.469], [4.524, 9.55, 23.994], [8.021, 9.552, 23.995], [1.024, 9.555, 23.999], [4.727, 4.13, 17.821], [0.878, 1.513, 16.602], [8.311, 5.618, 16.532], [3.222, 2.39, 14.686], [2.307, 4.572, 13.738], [10.023, 5.87, 18.351], [5.489, 9.22, 14.892], [9.888, 8.47, 18.006], [9.839, 6.963, 16.526], [2.886, 1.536, 16.532], [4.014, 7.413, 16.457], [5.821, 0.278, 16.259], [5.494, 3.653, 13.017], [7.115, 5.897, 14.293], [4.649, 7.373, 10.712], [9.134, 8.358, 12.481], [4.003, 10.227, 16.749], [5.064, 2.969, 14.91], [6.204, 0.618, 18.434]]}, "structure_after_r2SCAN": {"cell_angstrom": [10.5, 10.5, 29.0], "elements": "Si Si Si O O Si O Si O O O O O Si O Si O Si O O O Si O O Si O O O O O Si Si Si O Si Si O Si O O O O Si O Si O O O O O Si Si O O O Si Si O O O Si O O Si O O O O O O O O O O Hf O Hf Hf Hf O O Hf O O O O O O Hf Hf O Hf Hf O O Hf Hf O O Hf Hf Hf O O O Hf O Hf O Hf Hf O O O O O Hf O O Hf O O O O O O O O O O Hf O O O O O Hf O O Hf O O O Hf O O O Ba O O O Sc Sc Ba Sc O Ba Ba O O Sc O", "tags": "011111111000010101011101111100100011001111100111110000000001000010010111211122221121122112212122121221212111221211121122111121211211222121222221111111111111111111", "positions_angstrom": [[6.223, 4.49, 6.369], [5.74, 4.325, 9.34], [8.343, 4.596, 10.79], [7.778, 3.517, 11.865], [0.465, 9.104, 14.148], [10.083, 7.073, 11.819], [1.285, 4.562, 9.108], [1.418, 7.796, 14.125], [2.985, 8.252, 13.974], [4.187, 0.811, 5.719], [7.568, 8.087, 5.82], [6.368, 3.982, 7.897], [7.666, 4.291, 5.621], [4.619, 8.517, 13.621], [9.73, 7.758, 7.302], [8.102, 0.826, 15.173], [4.166, 2.169, 7.913], [10.254, 2.511, 16.463], [9.373, 4.705, 7.556], [9.061, 2.13, 15.392], [9.542, 2.883, 17.927], [5.522, 0.03, 11.31], [4.89, 8.663, 6.174], [6.382, 1.219, 11.954], [9.348, 8.882, 13.935], [6.978, 5.231, 10.058], [0.181, 7.351, 10.362], [4.252, 4.99, 9.163], [3.679, 10.112, 8.012], [10.27, 10.38, 7.029], [6.936, 9.491, 8.813], [9.988, 9.17, 8.043], [6.169, 7.696, 6.629], [6.127, 0.39, 8.194], [2.612, 5.281, 9.711], [6.275, 2.842, 11.854], [9.416, 6.224, 5.272], [9.2, 7.764, 5.767], [9.397, 3.773, 9.854], [9.098, 5.748, 11.667], [5.13, 7.075, 13.131], [2.543, 8.666, 10.871], [1.586, 8.048, 9.806], [8.571, 9.499, 8.72], [10.389, 3.931, 8.568], [8.852, 7.703, 14.924], [6.457, 9.504, 10.378], [0.565, 3.93, 16.243], [2.447, 6.807, 9.09], [8.665, -0.159, 13.998], [9.216, 4.729, 5.926], [3.746, 9.859, 6.392], [6.428, 7.874, 8.253], [5.076, 3.48, 5.764], [2.205, 9.547, 5.852], [0.645, 10.102, 5.696], [0.906, 2.618, 6.026], [0.977, 9.071, 8.663], [0.717, 1.18, 5.224], [5.669, 3.07, 10.342], [3.995, 2.358, 6.293], [5.842, 6.102, 6.331], [2.51, 2.918, 5.901], [4.596, 0.791, 8.675], [4.45, 0.678, 10.266], [0.59, 2.769, 7.646], [10.373, 3.712, 5.35], [4.786, 9.6, 12.379], [10.183, 8.895, 5.001], [0.797, 6.819, 12.899], [7.83, -0.151, 16.46], [2.737, 5.172, 11.276], [9.654, 4.284, 22.111], [7.936, 8.122, 19.825], [7.882, 4.487, 18.323], [4.689, 4.54, 15.801], [0.905, 0.149, 22.404], [6.154, 8.057, 23.5], [2.65, 2.811, 23.503], [6.154, 9.531, 22.111], [6.499, 3.056, 18.033], [9.646, 1.749, 19.801], [6.154, 1.559, 21.918], [0.885, 0.413, 20.318], [2.525, 0.374, 18.488], [4.402, 1.514, 23.876], [0.904, 1.519, 23.876], [4.365, 0.451, 20.298], [6.266, 1.859, 19.777], [9.654, 2.813, 23.503], [2.655, 9.534, 22.117], [9.681, 6.969, 19.786], [6.151, 2.81, 23.502], [0.902, 2.93, 19.828], [0.904, 6.767, 23.876], [9.657, 8.062, 23.505], [4.292, 9.622, 18.75], [2.654, 1.561, 21.917], [4.388, 5.702, 20.321], [4.404, 0.147, 22.402], [4.402, 5.396, 22.396], [7.845, 9.64, 18.515], [6.157, 6.808, 21.914], [4.485, 2.905, 19.693], [7.9, 1.514, 23.874], [0.872, 9.564, 18.746], [5.976, 5.514, 18.25], [2.699, 1.847, 19.829], [7.905, 6.764, 23.87], [0.903, 5.401, 22.4], [6.062, 6.929, 19.732], [0.9, 3.961, 23.929], [7.92, 5.642, 20.091], [4.393, 8.153, 20.108], [0.799, 8.179, 20.138], [4.402, 3.956, 23.924], [1.124, 4.342, 18.376], [1.24, 6.866, 15.441], [9.66, 1.564, 21.919], [2.655, 8.06, 23.503], [6.602, 1.373, 14.834], [4.7, 1.98, 16.703], [2.58, 8.307, 18.332], [7.846, 0.39, 20.219], [7.902, 3.957, 23.925], [8.017, 2.952, 19.987], [9.656, 9.534, 22.116], [5.972, 8.367, 18.112], [2.788, 5.504, 18.189], [6.153, 4.281, 22.111], [2.717, 6.854, 19.837], [9.637, 0.173, 18.505], [4.405, 6.762, 23.869], [2.653, 6.811, 21.916], [9.664, 6.813, 21.917], [2.644, 2.949, 17.926], [7.903, 5.396, 22.398], [1.008, 5.608, 20.203], [2.651, 4.284, 22.114], [7.904, 0.146, 22.403], [4.406, 9.204, 23.928], [7.902, 9.206, 23.928], [0.906, 9.21, 23.933], [4.607, 3.863, 17.792], [0.753, 1.26, 16.52], [8.199, 5.39, 16.483], [3.111, 2.174, 14.627], [2.125, 4.327, 13.717], [9.925, 5.573, 18.284], [5.458, 8.997, 14.877], [9.8, 8.162, 17.937], [9.77, 6.671, 16.465], [2.767, 1.279, 16.467], [3.953, 7.154, 16.402], [5.708, 0.083, 16.241], [5.458, 3.558, 13.011], [7.006, 5.707, 14.273], [4.668, 7.337, 10.661], [9.168, 8.281, 12.396], [3.896, 9.97, 16.685], [4.945, 2.753, 14.861], [6.081, 0.33, 18.371]]}, "run_times": ["melt and quench of 2 cells with the learned potential PET-MAD, 64 runs (162 atoms): 1,989 to 7,762 s each on 4 vCPUs (AMD EPYC, Intel Xeon).", "r²SCAN relaxation, 128 runs (162 atoms): 109 to 644 s each on 16 vCPUs (AMD EPYC, Intel Xeon).", "HSE06 single point, 4 runs (162 atoms): 524 to 730 s each on 16 vCPUs (AMD EPYC)."]}